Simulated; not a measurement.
{"film": "amorphous In–Zn oxide (In:Zn = 1:3)", "defect": "one added H", "method": "Plane-wave PAW DFT in VASP 6.6.1, with the potentials In_d, Ga_d_GW, Zn, O and H, at 450 eV, in a periodic amorphous cell of about 72 metal atoms, made self-consistent at the one k-point (¼, ¼, ¼). Each run begins with a rough one in PBEsol, which in a charged cell gives a BRMIX warning, as it starts from neutral atoms. Every run is a single point at a structure that r²SCAN relaxed in our DFT code, in a cell that a learned potential had quenched. A defect's structure is a minimum from a search about one site. It needn't be the lowest there, nor its charge the stable one. The cell has one defect for about 100 O, and a uniform background cancels any charge. Its O are matched to the perfect film's by the least movement, which also names any vacant site, and a distance from the defect is from the nearest of that site and its H. r²SCAN and LAK are meta-GGAs, and HSE06 is a screened hybrid. A shift is a core electron's binding energy, as XPS sees it, less its element's mean in the perfect cell. An initial-state shift has no hole, and is that of the depth of r²SCAN's 1s level, for the metals too. A shift with the hole comes from the cost in total energy of taking an electron from one atom's O 1s, In 3d, Ga 2p or Zn 2p shell and out of the cell, while the valence electrons relax, without spin, and the atoms and the other core electrons are held. That cost less the 1s level's depth is set against its mean over eight O, or two atoms of that metal, drawn at random from the perfect cell, and the difference is added to the initial-state shift. A defect's cell is aligned with the perfect one on the levels of the half of the atoms that lie furthest from the defect. The atoms described are any hydroxyl's O, the nearest metal to any H on metal and, where electrons are trapped, the nearby metal or pair of metals whose spheres gain most s electrons in r²SCAN. Beside an H, those must also match the metals that hold the electrons in our DFT code. If that leaves no O or no metal, the most changed one is added, which is that within 4 Å whose 1s level the defect moves most, up or down. In, Ga and Zn count as bonded to O within 2.65, 2.35 and 2.5 Å, and to H within 2.45, 2.2 and 2.25, and H to O within 1.3.", "film's_making": "The film is modelled by 7 cubic, periodic and stoichiometric cells of 153 atoms, with no surface and no hydrogen of their own. A learned potential cooled each from a melt, at 30 K/ps from 1,900 to 700 K, at no pressure. Most compositions were cooled more slowly, but those like this one then tend to crystallise. 3 more of this film's cells were dropped for beginning to crystallise. r²SCAN relaxed the cells to zero pressure, though a cube keeps a shear stress of about 1 GPa, and aged them: it put a vacancy (neutral, and +2) or a proton at each O, or a hydride beside each metal atom, relaxed, undid that and relaxed again, and kept any form that was over 0.04 eV lower with no O–O or metal–metal bond. A wider search can still find lower ones. A sputtered or ALD film isn't made so, and its structure may differ.", "known_errors": "An initial-state shift can have the wrong sign beside a defect: in our first 450 or so defects, r²SCAN's hole added 0.4 to 1.0 eV at a hydroxyl, and took 0.3 to 1.0 eV from a metal with trapped electrons, 0.2 ± 0.1 from a hydride's metal and 0.1 ± 0.2 from an O beside a vacancy. Beside a charged defect that was alone, with no free carriers, the shifts would be roughly 0.2 eV higher for each positive charge and lower for each negative one, which can be 100% of them, and that isn't added. The few drawn atoms leave the zero of the shifts with a hole unsure by about 0.04 eV, or 8% of a shift of 0.5 eV. In five defects' cells, a cutoff of 600 eV or four k-points moved r²SCAN's shifts by at most 0.01 eV, or 2% of their mean size. Between gases, such shifts were within about 5% of those of PySCF with all electrons, though each metal had only two or three gases. No larger cell was tried, and no second code has repeated a film.", "lab_check": "Against hydroxyls' measured O 1s shifts in eight crystalline hydroxides and oxyhydroxides, r²SCAN's were 14% (0.16 eV) off on average, mostly too small, which passes our bar of 25%. LAK's and HSE06's were 12% off. In amorphous InGaZnO₄, ZnGa₂O₄ and ZnAl₂O₄, seven separations of O 1s from a metal's line, less the same in that metal's own oxide, were 92% (0.23 eV) off in r²SCAN, which misses that bar, though the sources themselves scatter by 0.1 to 0.3 eV. The shifts of metal–metal bonds in GaSe and InSe had the right sign and were 33% too small, but are too few for a test. No shift at a vacancy or a hydride was checked.", "series": "XPS shifts: added H atoms in amorphous In–Zn oxide (In:Zn = 1:3)", "cell": {"name": "cell 3, site 134", "atoms_with_no_defect": "In18 Zn54 O81", "side_Å": 12.39, "film's_density_g/cm³": 6.03}, "charge": "−1", "hydrogen_is": "a hydroxyl", "atoms_within_4_Å_of_the_defect_or_described_below,_by_their_numbers_in_this_cell,_xyz_in_Å": "H 153: 0.00 0.00 0.00; O 74: 0.43 0.40 -0.83; O 80: -0.89 -0.19 1.17; Zn 68: -0.86 1.95 -0.72; Zn 61: -1.98 -1.21 -0.22; Zn 48: 2.37 0.41 -0.38; O 134: 1.99 -1.20 1.02; Zn 55: 0.24 -0.46 -2.59; In 12: 0.57 -1.04 2.52; O 129: -1.36 -1.54 -2.07; Zn 51: 2.09 -2.51 -0.49; In 4: -2.19 1.19 2.19; O 112: 0.20 3.43 0.04; O 97: 2.33 2.34 -1.13; O 139: -2.46 2.51 0.54; O 104: 3.07 -1.14 -1.44; O 98: -2.03 -2.85 0.92; O 82: 3.35 1.22 1.20; Zn 24: 2.16 3.02 0.73; O 115: 0.64 -3.72 -0.66; O 93: 1.88 0.48 -3.41; In 1: -2.53 1.61 -2.65", "about_this_form": ["In r²SCAN this form's highest filled level lies over the conduction edge or within 0.3 eV of it, so in a larger cell the band may take its electrons.", "Its H is bonded as at charge +1, and metals nearby trap the two further electrons. Except in Ga-rich films with no In, such forms nearly always lie over their site's form at +1 in HSE06, even with the Fermi level at the conduction edge."], "atoms": [{"line": "O 1s of atom 74", "is": "a hydroxyl's O", "neighbours_(and_how_many_O_each_metal_has)": "Zn at 1.97 Å (4 O), Zn at 1.99 Å (5 O), Zn at 2.02 Å (3 O); H at 1.014 Å", "from_the_defect_Å": 1.01, "in_the_perfect_film": "Zn at 1.92 Å (4 O), Zn at 2.01 Å (4 O), In at 2.08 Å (5 O), Zn at 2.20 Å (5 O)", "moved_from_there_Å": 1.72, "initial-state_shift_in_r²SCAN_eV": 0.21, "of_which_the_change_from_the_perfect_film_eV": 0.2, "shift_with_the_hole_eV": {"r²SCAN": 0.74, "LAK": 0.78, "HSE06": 0.72}}, {"line": "In 3d of atom 1", "is": "a metal with a share of the trapped electrons", "neighbours": "O at 2.08, 2.16 and 2.20 Å; nearest metal Zn at 2.57 Å", "from_the_defect_Å": 4.0, "in_the_perfect_film": "O at 2.08, 2.11, 2.15, 2.17 and 2.31 Å; nearest metal In at 3.10 Å", "moved_from_there_Å": 0.23, "s_electrons_gained_in_r²SCAN": 0.21, "initial-state_shift_in_r²SCAN_eV": 0.0, "of_which_the_change_from_the_perfect_film_eV": -0.13, "shift_with_the_hole_eV": {"r²SCAN": -0.48, "LAK": -0.52, "HSE06": -0.53}}], "other_atoms_within_4_Å": {"columns": "the atom (and its neighbours), its distance from the defect in Å, its initial-state shift in r²SCAN, and the change in that from the perfect film, in eV", "rows": ["O 80 (In2Zn, was In2Zn2) 1.49 -0.13 -0.18", "Zn 68 (3 O, was 4 O) 2.25 0.83 0.58", "Zn 61 (4 O, was 5 O) 2.33 0.17 0.34", "Zn 48 (5 O, was 4 O) 2.43 -0.35 -0.65", "O 134 (InZn3) 2.54 -0.18 -0.35", "Zn 55 (4 O) 2.64 0.40 -0.19", "In 12 (5 O) 2.79 0.16 0.05", "O 129 (Zn4) 2.91 -0.04 0.43", "Zn 51 (4 O) 3.30 -0.06 -0.13", "In 4 (5 O) 3.32 -0.09 0.04", "O 112 (InZn3) 3.44 -0.25 -0.23", "O 97 (Zn4) 3.50 -0.77 -0.70", "O 139 (In2Zn2) 3.56 0.26 0.18", "O 104 (Zn4) 3.57 -0.25 -0.10", "O 98 (Zn4) 3.61 0.06 0.06", "O 82 (Zn4) 3.76 0.09 -0.08", "Zn 24 (5 O) 3.78 0.25 -0.05", "O 115 (Zn4) 3.83 -0.06 0.02", "O 93 (Zn4) 3.92 -0.13 -0.10"]}, "initial-state_shifts_in_r²SCAN_of_the_cell's_80_O_other_than_a_hydroxyl's": {"mean_change_from_the_perfect_film_of_the_11_within_4_Å_eV": -0.1, "greatest_eV": {"here": 0.57, "at_the_same_sites_in_the_perfect_film": 0.59}, "number_over_+0.8_eV": {"here": 0, "at_the_same_sites_in_the_perfect_film": 0}}, "rough_addition_to_the_shifts_beside_the_defect_if_it_were_alone,_with_no_background_or_free_carriers,_as_a_point_charge_in_the_film's_calculated_static_permittivity_eV": -0.21, "mean_seconds_for_one_hole_on_16_vCPUs,_with_the_last_two_starting_from_r²SCAN's_orbitals": {"the start in PBEsol": 251, "r²SCAN": 398, "LAK": 550, "HSE06": 2520}, "run_times": ["r²SCAN ground state, with core levels and field gradients, in VASP, 2 runs (153 to 154 atoms): 362 to 408 s each on 16 vCPUs (AMD EPYC, Intel Xeon).", "single points with a core hole in r²SCAN, then LAK, then HSE06, in VASP, 2 runs (154 atoms): 3,352 to 4,090 s each on 16 vCPUs (AMD EPYC, Intel Xeon).", "LAK ground state, with core levels and field gradients, in VASP (154 atoms): 621 s on 16 vCPUs (AMD EPYC).", "HSE06 ground state, with core levels and field gradients, in VASP (154 atoms): 2,596 s on 16 vCPUs (AMD EPYC)."]}